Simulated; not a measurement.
{"series": "Binding of C₂H₃O₂⁻, to give Co(III) with n × acetate, at a net charge of +3 − n", "what_changes": "the number of ligands, n", "about": "These values are gathered from the members' own records, and the series may have further members that aren't given here. A pair of members is compared in the methods that have both. The methods disagree on it if two put it in opposite orders, each by more than any stated margin, and it's otherwise too close to tell if one is within that margin. Signs are counted likewise. A percentage is null where the mean size is within the margin. Agreement between methods doesn't show that they're right.", "quantities": [{"quantity": "log₁₀ K of binding, with 12 outer waters", "methods_and_checks": ["Single points in def2-TZVPD and SMD water, with any CCSD(T) in a local approximation (DLPNO) and near its basis limit, on B3LYP-D4's structures and vibrations of the lowest forms that a learned potential proposed, at 25 °C. Any CCSD(T) has ωB97M-V's outer waters. All methods share their arrangements, which scatter by about 6 kJ/mol a solute, so small differences between members may be chance. Against 553 binding constants that were measured, or follow from measured constants, ωB97M-V's values with 12 outer waters were 2.5 powers of ten off on average (50% of their mean size), with a mean error of +1.8. The other methods' average misses were: PBE0-D3(BJ) 3.3, r²SCAN-D4 2.9, CCSD(T) 2.5 (on 131). Between like-charged cases that differ only in the ion or the ligand, the 2741 changes were off by 67% of their measured mean size, and 92% of the 1754 of a power of ten or more had the right sign. Within one oxidation state, the 2708 changes were off by 67% of their measured mean size, and 92% of the 1736 of a power of ten or more had the right sign. The check of ωB97M-V, whose marks were 2 powers of ten, 50% and 85%, was missed."], "members": [{"member": "n = 1", "note": "[Co(H₂O)₆]³⁺ + C₂H₃O₂⁻ ⇌ [Co(C₂H₃O₂)(H₂O)₅]²⁺ + H₂O. Its record lists a doubt.", "ωB97M-V": 5.0, "PBE0-D3(BJ)": 5.3, "r²SCAN-D4": 5.8, "CCSD(T)": 6.9}, {"member": "n = 2", "note": "[Co(C₂H₃O₂)(H₂O)₅]²⁺ + C₂H₃O₂⁻ ⇌ [Co(C₂H₃O₂)₂(H₂O)₄]⁺ + H₂O.", "ωB97M-V": 4.4, "PBE0-D3(BJ)": 5.8, "r²SCAN-D4": 5.3, "CCSD(T)": 4.2}], "agreement": {"margin": 0.5, "all methods": {"on_each_member's_sign": {"agree": 2, "disagree": 0}, "on_each_pair's_order": {"agree": 0, "disagree": 0, "too_close_to_tell": 1}}, "PBE0-D3(BJ) against ωB97M-V": {"on_each_member's_sign": {"agree": 2, "disagree": 0}, "on_each_pair's_order": {"agree": 0, "disagree": 0, "too_close_to_tell": 1}, "mean_difference": 0.85, "mean_absolute_difference_as_percent_of_the_mean_size": 18.1, "mean_absolute_difference_in_changes_between_members_as_percent_of_their_mean_size": 183.3}, "r²SCAN-D4 against ωB97M-V": {"on_each_member's_sign": {"agree": 2, "disagree": 0}, "on_each_pair's_order": {"agree": 0, "disagree": 0, "too_close_to_tell": 1}, "mean_difference": 0.85, "mean_absolute_difference_as_percent_of_the_mean_size": 18.1, "mean_absolute_difference_in_changes_between_members_as_percent_of_their_mean_size": 16.7}, "CCSD(T) against ωB97M-V": {"on_each_member's_sign": {"agree": 2, "disagree": 0}, "on_each_pair's_order": {"agree": 1, "disagree": 0}, "mean_difference": 0.85, "mean_absolute_difference_as_percent_of_the_mean_size": 22.3, "mean_absolute_difference_in_changes_between_members_as_percent_of_their_mean_size": 350.0}}}, {"quantity": "log₁₀ K of binding, with no outer waters", "methods_and_checks": ["Single points in def2-TZVPD and SMD water, with any CCSD(T) in a local approximation (DLPNO) and near its basis limit, on B3LYP-D4's structures and vibrations of the lowest forms that a learned potential proposed, at 25 °C. Each species' form was chosen by ωB97M-V, allowing for outer waters, and so needn't be its lowest without them, or in another method. Against 553 binding constants that were measured, or follow from measured constants, ωB97M-V's values with no outer waters were 9.3 powers of ten off on average (185% of their mean size), with a mean error of +9.3. The other methods' average misses were: PBE0-D3(BJ) 10.0, r²SCAN-D4 10.1, LC-ωPBE-D3(BJ) 10.4, CCSD(T) 9.1 (on 188). Between like-charged cases that differ only in the ion or the ligand, the 2741 changes were off by 121% of their measured mean size, and 93% of the 1754 of a power of ten or more had the right sign. Within one oxidation state, the 2708 changes were off by 120% of their measured mean size, and 93% of the 1736 of a power of ten or more had the right sign. The check of ωB97M-V, whose marks were 2 powers of ten, 50% and 85%, was missed."], "members": [{"member": "n = 1", "note": "[Co(H₂O)₆]³⁺ + C₂H₃O₂⁻ ⇌ [Co(C₂H₃O₂)(H₂O)₅]²⁺ + H₂O. Its record lists a doubt.", "ωB97M-V": 17.3, "PBE0-D3(BJ)": 18.5, "r²SCAN-D4": 19.6, "LC-ωPBE-D3(BJ)": 17.7, "CCSD(T)": 19.2}, {"member": "n = 2", "note": "[Co(C₂H₃O₂)(H₂O)₅]²⁺ + C₂H₃O₂⁻ ⇌ [Co(C₂H₃O₂)₂(H₂O)₄]⁺ + H₂O.", "ωB97M-V": 13.6, "PBE0-D3(BJ)": 14.5, "r²SCAN-D4": 15.6, "LC-ωPBE-D3(BJ)": 13.8, "CCSD(T)": 13.3}], "agreement": {"margin": 0.5, "all methods": {"on_each_member's_sign": {"agree": 2, "disagree": 0}, "on_each_pair's_order": {"agree": 1, "disagree": 0}}, "PBE0-D3(BJ) against ωB97M-V": {"on_each_member's_sign": {"agree": 2, "disagree": 0}, "on_each_pair's_order": {"agree": 1, "disagree": 0}, "mean_difference": 1.05, "mean_absolute_difference_as_percent_of_the_mean_size": 6.8, "mean_absolute_difference_in_changes_between_members_as_percent_of_their_mean_size": 8.1}, "r²SCAN-D4 against ωB97M-V": {"on_each_member's_sign": {"agree": 2, "disagree": 0}, "on_each_pair's_order": {"agree": 1, "disagree": 0}, "mean_difference": 2.15, "mean_absolute_difference_as_percent_of_the_mean_size": 13.9, "mean_absolute_difference_in_changes_between_members_as_percent_of_their_mean_size": 8.1}, "LC-ωPBE-D3(BJ) against ωB97M-V": {"on_each_member's_sign": {"agree": 2, "disagree": 0}, "on_each_pair's_order": {"agree": 1, "disagree": 0}, "mean_difference": 0.3, "mean_absolute_difference_as_percent_of_the_mean_size": 1.9, "mean_absolute_difference_in_changes_between_members_as_percent_of_their_mean_size": 5.4}, "CCSD(T) against ωB97M-V": {"on_each_member's_sign": {"agree": 2, "disagree": 0}, "on_each_pair's_order": {"agree": 1, "disagree": 0}, "mean_difference": 0.8, "mean_absolute_difference_as_percent_of_the_mean_size": 7.1, "mean_absolute_difference_in_changes_between_members_as_percent_of_their_mean_size": 59.5}}}, {"quantity": "the product's shortest bond from the centre to that ligand, in Å", "methods_and_checks": ["B3LYP-D4 in C-PCM water, with no outer waters. Each species' form was chosen by ωB97M-V, allowing for outer waters, and so needn't be its lowest without them, or in another method."], "members": [{"member": "n = 1", "note": "In [Co(C₂H₃O₂)(H₂O)₅]²⁺.", "B3LYP-D4": 1.874}, {"member": "n = 2", "note": "In [Co(C₂H₃O₂)₂(H₂O)₄]⁺.", "B3LYP-D4": 1.886}]}]}